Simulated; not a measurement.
{"formula": "Na4Pu3MoN8", "space_group": "Cm", "property": "magnetic ground state among collinear orders", "method": {"name": "r²SCAN", "program": "dft", "known_error": "On compounds of Ce, Yb and the actinides in our tests, it told rightly whether a magnet has a net moment or is an antiferromagnet in 29 of 41, and gave moments to 30 of 43 that have no magnetic order."}, "notes": ["The moments are spins alone, and a site's is that within a sphere whose radius is about 0.4 of its atom's shortest bond.", "A label such as Pu1 counts that element's sites, in the structure's order.", "The values with spin–orbit coupling rest on a further run, with no atom moved and the spins started along c. All the others leave it out. A small change in an actinide's spin doesn't show that the coupling matters little.", "A partly filled 5f shell has several states in r²SCAN, and a calculation can end in one that is up to 0.1 eV per atom above the lowest, with another gap and another ranking of the magnetic orders. In our tests, r²SCAN's volumes for metals with moments on plutonium ran from 6% too small to 10% too large. An order of the 5f electrons can distort a crystal far more here than it really does: in our tests it strained a cubic one by 3.5%.", "The moments on plutonium are the spins alone, without the orbital moment, which opposes the spin and is usually as large or larger. The real moments on plutonium, and their order, may be quite different, and in many such metals they vanish.", "r²SCAN puts the filled 5f levels of plutonium too high and the empty ones too low, so the real gap may be much wider than r²SCAN's."], "caution": "Some of these results are doubtful; see the notes after them.", "values": {"magnetic_order": "ferromagnetic", "kind_of_order_is_decided_in_this_method": false, "net_moment_μB_per_formula_unit": 10.0, "magnetisation_T": 0.52, "site_moments_μB": {"Pu1": 3.25, "Pu2": 3.11, "Mo": 0.14, "N3": -0.27, "N2": -0.26, "N6": -0.18, "N5": -0.15, "N1": -0.06, "N4": -0.21}, "with_spin_orbit": {"sizes_of_spin_moments_μB": {"Pu": {"from": 2.9, "to": 3.07}, "Mo": 0.16, "N": {"from": 0.05, "to": 0.24}}, "net_spin_moment_μB_per_formula_unit": 9.6}, "without_it_on_the_same_k_points": {"sizes_of_spin_moments_μB": {"Pu": {"from": 3.11, "to": 3.25}, "Mo": 0.14, "N": {"from": 0.06, "to": 0.27}}, "net_spin_moment_μB_per_formula_unit": 10.0}, "list_of_orders_from_another_structure_or_filling": [{"order": "spins opposed in none of the Pu–Pu pairs at 3.34 Å and all at 5.97 Å", "energy_meV_per_magnetic_atom": 0.0}, {"order": "parallel spins", "energy_meV_per_magnetic_atom": 0}, {"order": "spins opposed in 1/3 of the Pu–Pu pairs at 3.34 Å and 1/3 at 5.97 Å", "energy_meV_per_magnetic_atom": 50}, {"order": "spins opposed in 1/3 of the Pu–Pu pairs at 3.34 Å and 1/6 at 5.97 Å", "energy_meV_per_magnetic_atom": 51}]}, "structure": {"cell": {"a": 11.987, "b": 6.614, "c": 6.811, "beta": 123.98}, "sites": [["Na", "2a", 0, 0, 0], ["Na", "2a", 0.4962, 0, 0.0035], ["Na", "4b", 0.2484, 0.2607, 0.0111], ["Pu", "2a", 0.4983, 0, 0.5034], ["Pu", "4b", 0.2494, 0.2522, 0.4984], ["Mo", "2a", 0.026, 0, 0.5281], ["N", "2a", 0.2102, 0, 0.711], ["N", "2a", 0.2648, 0, 0.3051], ["N", "2a", 0.7363, 0, 0.6915], ["N", "2a", 0.739, 0, 0.2886], ["N", "4b", 0.0129, 0.2261, 0.3208], ["N", "4b", 0.4807, 0.2608, 0.6877]], "relaxed_in": "r²SCAN", "starting_structure": "a calculated one from the Alexandria database"}, "ground_state": {"method": "r²SCAN", "program": "dft", "energy_above_hull_meV_per_atom": 55}, "notes_on_the_results": {"notes": ["By their coarse meshes of k-points, the list's energies can be several meV off.", "The runs in the list of orders had another structure, spin state or filling of the orbitals than the ground state, so their energies don't measure the coupling of its spins.", "The crystal's relaxation began in space group R-3m with 16 atoms in the primitive cell, and didn't keep that symmetry.", "The magnetic order is undecided, since an order that lay near or below parallel spins in rougher runs has no final run on this structure. The values are for the lowest that has one.", "This is the lowest state found from eight collinear starts. The list's distances and energies, per Pu, are from rougher runs with fewer k-points, on the structure to which parallel spins first relaxed. With the two compared states relaxed and with the full k-points, the best other state (spins opposed in 1/3 of the pairs at 3.34 Å and 1/3 at 5.97 Å) lies 42 meV per Pu higher. The list leaves out further states, from +102 up.", "Parallel spins gain 90 meV per Pu by a distortion that changes the crystal's symmetry, to which an opposed order led. Much of that gain may come from another filling of the f orbitals, and not from the atoms' moves.", "Another order, which lay level with parallel spins in the rougher runs, has no final run on this state's structure. So their lead may be smaller."]}}